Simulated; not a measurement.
{"formula": "La3Cu3Zn", "space_group": "Cmcm", "property": "Bader charges", "method": {"name": "r²SCAN, with Bader's analysis of the density", "program": "our DFT code", "known_error": "In our tests on over 100 crystals, our DFT code's and VASP's mean charges of an element differed by 0.01 e in the median, and by about 0.3 e at most, in perchlorates, where our DFT code's match a calculation with all the electrons."}, "notes": ["Sites are numbered by element in the order of the structure's list, and are given only where an element's atoms differ by 0.05 e or more.", "A Bader charge is not an oxidation state: in a salt it's usually smaller, and in an alloy it also counts how the atoms share the space.", "Our own script averages the atoms' charges, and gives any maximum of the density on a bond between two like atoms of a non-metal or metalloid to those atoms.", "Electrons between the atoms, as in an electride, count as an atom's unless the density has a maximum there."], "values": {"mean_charges_e": {"La": 1.1, "Cu": -0.88, "Zn": -0.66}, "charges_of_unlike_sites_e": {"La1": 1.14, "La2": 1.07, "Cu1": -1.08, "Cu2": -0.77}, "mean_basin_volumes_Å3": {"La": 25.4, "Cu": 20.2, "Zn": 21.5}}, "structure": {"cell": {"a": 4.396, "b": 10.518, "c": 13.695}, "sites": [["La", "4c", 0, -0.0069, 0.25], ["La", "8f", 0, 0.2782, 0.1024], ["Cu", "4c", 0, 0.6888, 0.25], ["Cu", "8f", 0, 0.4353, 0.5852], ["Zn", "4a", 0, 0, 0]], "relaxed_in": "r²SCAN", "starting_structure": "a calculated one from the Alexandria database"}, "ground_state": {"method": "r²SCAN", "program": "our DFT code", "energy_above_hull_meV_per_atom": 28, "magnetic_order": "none"}, "run_times": {"this_property": ["Our DFT code, r²SCAN single point with Bader charges (14 atoms, 288 k-points): 26 s on 16 vCPUs (AMD EPYC)."]}}